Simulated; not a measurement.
{"formula": "AgAlSiSe4", "space_group": "I-4", "property": "lattice thermal conductivity", "of": {"temperature_K": 600}, "method": {"name": "the phonons' Boltzmann equation with three-phonon, four-phonon and isotope scattering, and wave-like tunnelling between branches, on forces from r²SCAN+rVV10", "program": "The DFT code, phono3py 4.13 and FourPhonon 1.3, with our own scripts for the force constants", "known_error": "In our test of r²SCAN near 300 K on 7 crystals with such strongly damped phonons, it was typically a factor of 1.4 from the measured value, and mostly too low."}, "notes": ["The crystal is taken as perfectly ordered, and any mixing of its elements on one kind of site, as in a solid solution, would usually lower the conductivity, and greatly if their masses differ widely.", "The conductivity is a mean over directions, for the perfect lattice as it is at 0 K, whether or not that survives to this temperature.", "The force constants were fitted to the forces in 206 randomly displaced supercells, with Born charges found by perturbation theory with r²SCAN.", "The strongest bonds set the cubic forces' share, which says little of a loosely held atom.", "The carriers' medians are weighted by the heat that each mode carries, and that of the free path needn't be the product of the other two. These medians follow whichever modes still carry the heat, so more scattering can raise them.", "Branches are counted from the lowest at each wavevector.", "The phonons' mesh has 1,694 wavevectors, and a listed mode's share of the heat is that of all its equivalent wavevectors together. The modes nearest Γ also stand for the longer waves that the mesh misses, so their shares, and those of the lowest frequencies, depend on the mesh. The four-phonon rates are sampled at random, so the lifetime and share of a mode that is scattered mostly that way can be far off.", "Tunnelling between branches is in the conductivity, and is left out of the shares of the heat and of the medians.", "Wavevectors q are in the reciprocal axes of the conventional cell.", "The remaining notes are on the crystal's structure and ground state.", "r²SCAN+rVV10 puts Cu's and Ag's filled d levels too high, so such a compound's gap is typically 0.6 to 1.1 eV too narrow, and can close."], "caution": "Some of these results are doubtful; see the notes after them.", "values": {"conductivity_W_per_m_K": 1.1, "conductivity_by_axis_W_per_m_K": {"a": 1.1, "b": 1.1, "c": 1.0}, "isotopically_pure_conductivity_W_per_m_K": 1.1, "conductivity_in_100_nm_grains_W_per_m_K": 0.8, "conductivity_by_axis_within_one_100_nm_grain_W_per_m_K": {"a": 0.81, "b": 0.81, "c": 0.79}, "frequency_below_which_heat_is_carried_in_100_nm_grains_cm-1": {"50%": 35, "90%": 120}, "percent_of_heat_by_the_lowest_three_branches_in_100_nm_grains": 71, "lattice_thermal_diffusivity_mm2_per_s": 0.63, "isochoric_heat_capacity_MJ_per_m3_K": 1.67, "heat_carriers": {"median_free_path_nm": 23, "median_speed_km_per_s": 1.8, "median_lifetime_ps": 11, "percent_of_heat_capacity_that_carries_half_the_heat": 0.5}, "frequency_below_which_heat_is_carried_cm-1": {"50%": 27, "90%": 106}, "percent_of_heat_by_frequency_cm-1": {"0 to 20": 33, "20 to 40": 37, "40 to 60": 10, "60 to 80": 6, "80 to 100": 2, "100 to 120": 3, "120 to 140": 2, "140 to 160": 1, "over 160": 4}, "percent_of_heat_by_branch": {"1": 35, "2": 24, "3": 20, "4": 4, "5": 4, "6": 2, "7 to 21": 11}, "modes_that_carry_the_most_heat": [{"branch": 1, "at": "q = (1/11, 0, 0)", "equivalent_wavevectors": 4, "frequency_cm-1": 11, "speed_km_per_s": 2.2, "lifetime_ps": 85, "percent_of_heat": 4.9}, {"branch": 3, "at": "q = (1/11, 0, 0)", "equivalent_wavevectors": 4, "frequency_cm-1": 19, "speed_km_per_s": 3.5, "lifetime_ps": 27, "percent_of_heat": 4.1}, {"branch": 2, "at": "q = (1/11, 0, 0)", "equivalent_wavevectors": 4, "frequency_cm-1": 13, "speed_km_per_s": 2.4, "lifetime_ps": 52, "percent_of_heat": 3.6}, {"branch": 3, "at": "q = (0, 0, 1/7)", "equivalent_wavevectors": 2, "frequency_cm-1": 16, "speed_km_per_s": 3.4, "lifetime_ps": 57, "percent_of_heat": 3.4}, {"branch": 1, "at": "q = (1/11, 0, 1/7)", "equivalent_wavevectors": 8, "frequency_cm-1": 11, "speed_km_per_s": 1.6, "lifetime_ps": 68, "percent_of_heat": 3.4}, {"branch": 3, "at": "q = (1/11, 0, 1/7)", "equivalent_wavevectors": 8, "frequency_cm-1": 27, "speed_km_per_s": 3.6, "lifetime_ps": 12, "percent_of_heat": 2.9}, {"branch": 1, "at": "q = (1/11, 1/11, 1/7)", "equivalent_wavevectors": 8, "frequency_cm-1": 16, "speed_km_per_s": 2.1, "lifetime_ps": 37, "percent_of_heat": 2.8}, {"branch": 2, "at": "q = (1/11, 0, 1/7)", "equivalent_wavevectors": 8, "frequency_cm-1": 17, "speed_km_per_s": 2.3, "lifetime_ps": 23, "percent_of_heat": 2.4}], "heat_capacity_weighted_anharmonic_linewidth_percent_of_frequency": 4.6, "cubic_forces_at_classical_thermal_displacements_percent_of_harmonic": 25, "four_phonon_percent_of_heat_carrying_phonons_scattering": 23, "tunnelling_percent_of_conductivity": 13}, "structure": {"cell": {"a": 5.766, "c": 10.184}, "sites": [["Ag", "2a", 0, 0, 0], ["Al", "2c", 0, 0.5, 0.25], ["Si", "2b", 0, 0, 0.5], ["Se", "8g", 0.2166, 0.2304, 0.6354]], "relaxed_in": "r²SCAN+rVV10", "starting_structure": "a guess, made by putting other elements into a structure that a learned potential had relaxed, and scaling its cell"}, "ground_state": {"method": "r²SCAN+rVV10", "program": "dft", "energy_above_hull_meV_per_atom": 0, "magnetic_order": "none"}, "notes_on_the_results": {"notes": ["The conductivity would be 28% higher without four-phonon scattering, and unchanged in the relaxation-time approximation.", "Our own correction for the longest sound waves, which phono3py's mesh samples poorly, gives 13% of the conductivity.", "The grains' walls are taken to scatter every phonon. The conductivity in grains includes 0.14 W/(m K) of tunnelling, which was calculated again with the walls' scattering added to the modes' widths. The values by axis within one grain include tunnelling.", "Tunnelling isn't calculated again for the mean values without four-phonon scattering and with one isotope of each element, but is held at 0.14 W/(m K).", "By the fitted force constants, the lowest optical mode at Γ is 52 cm⁻¹, moving the atoms mostly perpendicular to c, with 51% of its kinetic energy on Se and 44% on Ag; and the lowest mode of the waves that double the cell, at q = (1/2, 0, 1/2), is 39 cm⁻¹, with 50% of its kinetic energy on Se and 43% on Ag. Under 40 cm⁻¹ the fit can be off by tens of cm⁻¹, and can hide a weak instability. A mode can be low because its atoms are heavy, so these shares needn't show which atom is held most loosely.", "At 600 K its phonons are strongly damped. Heat then also shifts their frequencies, which is left out, and can change the value by a third or more.", "A separate calculation of its harmonic spectrum, by frozen waves, found no imaginary mode at its own wavevectors."]}, "run_times": {"this_property": ["Drawing of randomly displaced supercells: 1 s on 4 vCPUs (Intel Xeon).", "r²SCAN+rVV10 single point, 156 runs: from 5 s (21 atoms, 18 k-points) to 21 s (35 atoms, 16 k-points) on 16 vCPUs (AMD EPYC), summing to 26 min.", "r²SCAN+rVV10 single point, 54 runs: from 10 s (21 atoms, 12 k-points) to 22 s (28 atoms, 9 k-points) on 4 vCPUs (AMD EPYC), summing to 15 min.", "r²SCAN DFPT permittivity and Born charges with their ground state (7 atoms, 5×5×5 k-mesh, further k-points of its own for the field's response): 17 s on 16 vCPUs (AMD EPYC).", "phono3py and FourPhonon, phonon Boltzmann transport with three-phonon scattering and randomly sampled four-phonon processes, after a fit of force constants to given forces (7 atoms, 1,694 three-phonon q-points): 3.9 min on 16 vCPUs (AMD EPYC).", "Together these used 9.0 vCPU-hours."]}}